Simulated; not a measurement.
{"formula": "Sb2S3", "space_group": "Pnma", "property": "a dopant's or impurity's charge states, levels and formation energy", "of": {"defect": "interstitial As"}, "series": ["Guests between the atoms in Sb2S3 (Pnma)", "As between the atoms in different crystals"], "results": {"r²SCAN+rVV10": {"method": {"name": "r²SCAN+rVV10 supercell at one k-point, searched from several starting structures in PBEsol, corrected for its size, and set against HSE06's band edges, with the energies of the states that are stable or nearly so from a larger supercell of 120 atoms at four k-points", "program": "VASP 6.6.1 for the supercells and the alignment of the band edges, and our DFT code for the host's permittivities, gap in HSE06 and competing phases, with our own scripts for the search, the relaxations and the size correction", "known_error": "As it's run here, against 10 measured levels of interstitials (all in Si or Ge), this method was 0.08 eV off on average, or 7% of the gap (18% at worst), where guessing mid-gap is 27% off. Any that it didn't find in the gap (2) count as at its edge. That passed our mark. The tests of the method as it's run here weren't blind: the calculation, and our rules for which values count, were refined after results on those cases had been seen, though nothing was fitted to them. Formation energies were checked only for 8 interstitial 3d metals in Si, and were 0.43 eV (16%) from measured ones on average, and mostly too low.", "formation_energies": "They are VASP's, all raised by 0.01 eV, which is our DFT code's difference from it on single points at a charge of +1, each with its own elements. That is because VASP's PAW files here are lighter."}, "values": {"host_band_gap_in_HSE06_eV": 1.83, "stable_charges": [5, 3, 1, -1, -3], "transition_levels": [{"charges": "+5/+3", "above_valence_band_eV": 0.19, "below_conduction_band_eV": 1.64}, {"charges": "+3/+1", "above_valence_band_eV": 0.89, "below_conduction_band_eV": 0.93}, {"charges": "+1/-1", "above_valence_band_eV": 1.11, "below_conduction_band_eV": 0.72}, {"charges": "-1/-3", "above_valence_band_eV": 1.43, "below_conduction_band_eV": 0.4}], "formation_energy_with_fermi_level_at_valence_band_top_eV": {"+5": -1.7, "+4": -1.29, "+3": -1.32, "+2": -0.21, "+1": 0.47, "0": 1.85, "-1": 2.68, "-2": 4.42, "-3": 5.54}, "formation_energy_with_fermi_level_in_mid_gap_eV": 1.38, "growth_for_these_energies": {"favours_the_defect": "most", "chemical_potentials_from_elements_at_0_K_eV": {"As": 0.0}, "in_equilibrium_with": ["elemental As"]}, "capture_of_a_carrier": {"check_of_the_relaxation_energy": {"method": "r²SCAN+rVV10 in VASP, on its own structures, corrected for each cell's size", "in_the_first_supercell_at_one_k_point_eV": 0.67, "in_120_atoms_with_four_k_points_eV": 0.64}, "charge_before": 0, "captures": "electron", "zero_phonon_line_eV": 1.0, "relaxation_energy_eV": 0.67, "mean_phonon_energy_meV": null, "huang_rhys_factor": null, "classical_barrier_to_nonradiative_capture_eV": null, "emission_peak_if_radiative_eV": null, "emission_width_at_300_K_eV": null}}, "bader_charges": {"method": "Bader's partition of r²SCAN+rVV10's density in our DFT code, on VASP's structures and spins, in units of e. They are usually much smaller than formal charges.", "by_the_cell's_charge": {"+5": {"guest": 0.82, "nearest_neighbours": [{"element": "S", "count": 3, "mean_charge": -0.6, "in_the_perfect_crystal": -0.84}]}, "+3": {"guest": 0.67, "nearest_neighbours": [{"element": "S", "count": 2, "mean_charge": -0.68, "in_the_perfect_crystal": -0.84}]}, "+1": {"guest": 0.51, "nearest_neighbours": [{"element": "Sb", "count": 1, "mean_charge": 0.98, "in_the_perfect_crystal": 1.28}, {"element": "S", "count": 2, "mean_charge": -0.74, "in_the_perfect_crystal": -0.84}]}, "−1": {"guest": -0.11, "nearest_neighbours": [{"element": "Sb", "count": 1, "mean_charge": 1.06, "in_the_perfect_crystal": 1.29}, {"element": "S", "count": 1, "mean_charge": -0.72, "in_the_perfect_crystal": -0.88}]}, "−3": {"guest": -0.13, "nearest_neighbours": [{"element": "Sb", "count": 2, "mean_charge": 1.08, "in_the_perfect_crystal": 1.29}, {"element": "S", "count": 1, "mean_charge": -0.76, "in_the_perfect_crystal": -0.88}]}}}, "second_code": {"method": "Our DFT code repeated the stable states in r²SCAN+rVV10 as single points on VASP's structures and spins, with its own PAW files and its own energies of the elements. It then searched each for a lower electronic state, with the spin free and the atoms held. The structures, the band edges, any change in a larger supercell and any hydrogen-like estimate are taken from the first calculation, so those aren't checked.", "levels_above_valence_band": {"(+5/+3)": {"VASP_eV": 0.19, "dft_eV": 0.19, "difference_as_percent_of_the_gap": 0.3}, "(+3/+1)": {"VASP_eV": 0.89, "dft_eV": 0.91, "difference_as_percent_of_the_gap": 0.8}, "(+1/−1)": {"VASP_eV": 1.11, "dft_eV": 1.11, "difference_as_percent_of_the_gap": 0.2}, "(−1/−3)": {"VASP_eV": 1.43, "dft_eV": 1.44, "difference_as_percent_of_the_gap": 0.4}}, "formation_energy_from_the_elements_in_mid_gap": {"VASP_eV": 1.37, "dft_eV": 1.38, "difference_as_percent": 1.0}, "search_by_charge": {"+5": "It found no state more than 0.05 eV lower.", "+3": "It found no state more than 0.05 eV lower.", "+1": "It found no state more than 0.05 eV lower.", "−1": "It found no state more than 0.05 eV lower.", "−3": "It found no state more than 0.05 eV lower."}}, "g0w0": {"method": "Our DFT code ran G₀W₀ from r²SCAN, without spin–orbit coupling, on the host's own cell, with a k-mesh of 4×2×2, and on the defect's closed shells, with the supercell's 60 sites and one k-point. A closed shell's quasiparticle gives the level with the atoms held, and our own code corrects that for the cell's size, taking its charge as a point. VASP's energy of the relaxation that follows is added where an electron leaves, and subtracted where one arrives. A level that takes several electrons at once is the mean of its steps. These levels weren't converged in the cell's size or checked against measurements, and a d or f level can depend strongly on the functional from which G₀W₀ starts.", "host's_gap_eV": 1.91, "levels": {"(+3/+1)": {"r²SCAN+rVV10's_level_as_percent_of_HSE06's_gap": 49, "G₀W₀'s_level_above_its_valence_band_eV": 0.87, "as_percent_of_its_gap": 45, "steps": [{"from_charge": 3, "to_charge": 2, "G₀W₀'s_level_with_the_atoms_held_eV": 1.5, "r²SCAN+rVV10's_relaxation_energy_eV": 0.23, "change_in_a_larger_supercell_eV": -0.11}, {"from_charge": 1, "to_charge": 2, "G₀W₀'s_level_with_the_atoms_held_eV": 0.17, "r²SCAN+rVV10's_relaxation_energy_eV": 0.65, "change_in_a_larger_supercell_eV": -0.25}]}, "(+1/−1)": {"r²SCAN+rVV10's_level_as_percent_of_HSE06's_gap": 61, "G₀W₀'s_level_above_its_valence_band_eV": 1.14, "as_percent_of_its_gap": 60, "steps": [{"from_charge": 1, "to_charge": 0, "G₀W₀'s_level_with_the_atoms_held_eV": 1.99, "r²SCAN+rVV10's_relaxation_energy_eV": 0.54, "change_in_a_larger_supercell_eV": 0.04}, {"from_charge": -1, "to_charge": 0, "G₀W₀'s_level_with_the_atoms_held_eV": 0.48, "r²SCAN+rVV10's_relaxation_energy_eV": 0.2, "change_in_a_larger_supercell_eV": 0.1}]}}}}, "HSE06": {"method": {"name": "HSE06 supercell at one k-point, with the atoms relaxed from where r²SCAN+rVV10 left them after a search in PBEsol, and corrected for its size, with r²SCAN+rVV10's changes of energy in a larger supercell of 120 atoms at four k-points", "program": "Our DFT code, after the semilocal runs in VASP 6.6.1, with our own scripts for the search, the relaxations and the size correction", "known_error": "As it's run here, against 9 measured levels of interstitials (all in Si or Ge), this method was 0.13 eV off on average, or 12% of the gap (28% at worst), where guessing mid-gap is 26% off. Any that it didn't find in the gap (2) count as at its edge. That missed our pass mark, since it lacked over a fifth of the levels. It gave no value for 1 more. The tests of the method as it's run here weren't blind: the calculation, and our rules for which values count, were refined after results on those cases had been seen, though nothing was fitted to them."}, "values": {"host_band_gap_eV": 1.84, "stable_charges": [5, 3, 1, -1, -3], "transition_levels": [{"charges": "+5/+3", "above_valence_band_eV": 0.21, "below_conduction_band_eV": 1.62}, {"charges": "+3/+1", "above_valence_band_eV": 0.87, "below_conduction_band_eV": 0.96}, {"charges": "+1/-1", "above_valence_band_eV": 1.19, "below_conduction_band_eV": 0.65}, {"charges": "-1/-3", "above_valence_band_eV": 1.42, "below_conduction_band_eV": 0.42}]}}, "DD-RSH-CAM": {"method": {"name": "DD-RSH-CAM supercell at one k-point, with the atoms relaxed from where r²SCAN+rVV10 left them after a search in PBEsol, and corrected for its size, with r²SCAN+rVV10's changes of energy in a larger supercell of 120 atoms at four k-points", "program": "Our DFT code, after the semilocal runs in VASP 6.6.1, with our own scripts for the search, the relaxations and the size correction", "known_error": "As it's run here, against 9 measured levels of interstitials (all in Si or Ge), this method was 0.23 eV off on average, or 20% of the gap (54% at worst), and mostly too high, where guessing mid-gap is 26% off. Any that it didn't find in the gap (2) count as at its edge. That missed our pass mark, since it lacked over a fifth of the levels. It gave no value for 1 more. The tests of the method as it's run here weren't blind: the calculation, and our rules for which values count, were refined after results on those cases had been seen, though nothing was fitted to them."}, "values": {"host_band_gap_eV": 1.81, "stable_charges": [5, 3, 1, -1, -3], "transition_levels": [{"charges": "+5/+3", "above_valence_band_eV": 0.23, "below_conduction_band_eV": 1.58}, {"charges": "+3/+1", "above_valence_band_eV": 0.87, "below_conduction_band_eV": 0.94}, {"charges": "+1/-1", "above_valence_band_eV": 1.18, "below_conduction_band_eV": 0.63}, {"charges": "-1/-3", "above_valence_band_eV": 1.44, "below_conduction_band_eV": 0.37}]}}}, "formation_energy_from_the_elements_in_mid_gap": {"about": "The guest comes from its element at 0 K, and any atom that it replaces returns to its own, so no compound limits their chemical potentials. The Fermi level is in the middle of HSE06's gap, and each method has its own lowest charge there. The elements have r²SCAN's structures and magnetic orders in each method, but for weak moments and moves worth under 0.05 eV, and any change that r²SCAN found in a larger supercell is added in each. Unless it's noted otherwise, the r²SCAN and rev-vdW-DF2 values are VASP's, shifted by our DFT code's difference from it on single points in r²SCAN. The HSE06 value comes from the same code and supercells as its levels, with no dispersion forces. The rev-vdW-DF2 value comes from single points in VASP on r²SCAN's structures and spins, at each charge within 0.5 eV of the lowest in r²SCAN. HSE06's and rev-vdW-DF2's formation energies haven't been checked against measurements.", "r²SCAN+rVV10": {"program": "VASP, shifted towards our DFT code", "charge": 1, "energy_eV": 1.38}, "HSE06": {"program": "our DFT code", "charge": 1, "energy_eV": 1.44, "by_charge_with_fermi_level_at_valence_band_top_eV": {"+5": -1.65, "+3": -1.22, "−1": 2.91, "−3": 5.75}}, "rev-vdW-DF2": {"program": "VASP, shifted towards our DFT code", "charge": 1, "energy_eV": 1.25}}, "explaining_quantities": {"about": "These are for the first supercell, and the charges that came out stable, except those whose energy is only an estimate. Each functional relaxes from the last one's structure, and stops once it's predicted to gain under 8 meV more (16 in r²SCAN, after its first step), so distances may be a few hundredths of an Å off its own minimum, or still the last one's. One k-point can split bonds that should be equal, by as much as 6% for a soft centre in a narrow gap, and so a splitting of that size doesn't show a real distortion. A guest's move off its site may be false too. Orbitals are Kohn–Sham ones at the supercell's one k-point, which misses the band edges, and count from that functional's own valence-band top with no correction for the cell's charge, so they aren't transition levels. The nearest atoms needn't all be bonded.", "host_band_edges_on_r²SCAN+rVV10's_structure_with_the_mean_potentials_aligned": {"r²SCAN+rVV10": {"valence_band_top_eV": 0.0, "conduction_band_bottom_eV": 1.45}, "HSE06": {"valence_band_top_eV": -0.23, "conduction_band_bottom_eV": 1.6}}, "host_static_permittivity_in_r²SCAN_principal_values": [11.1, 76.5, 126.2], "r²SCAN+rVV10": {"moments_and_shares": "within VASP's atomic spheres", "by_charge": {"+5": {"nearest_atoms_Å": {"S": [2.17, 2.2, 2.2], "Sb": [2.71]}, "largest_move_of_a_host_atom_Å": 1.68, "the_cell's_moment_μB": 0, "highest_filled_orbital": {"eV": -0.15, "percent_on_the_guest": 0}, "lowest_empty_orbital": {"eV": 0.49, "percent_on_the_guest": 7}}, "+3": {"nearest_atoms_Å": {"S": [2.19, 2.23], "Sb": [2.81, 2.92]}, "largest_move_of_a_host_atom_Å": 0.5, "the_cell's_moment_μB": 0, "highest_filled_orbital": {"eV": -0.15, "percent_on_the_guest": 1}, "lowest_empty_orbital": {"eV": 1.06, "percent_on_the_guest": 22}}, "+1": {"nearest_atoms_Å": {"S": [2.23, 2.27, 2.78], "Sb": [2.67]}, "largest_move_of_a_host_atom_Å": 1.29, "the_cell's_moment_μB": 0, "highest_filled_orbital": {"eV": 0.15, "percent_on_the_guest": 10}, "lowest_empty_orbital": {"eV": 1.53, "percent_on_the_guest": 9}}, "-1": {"nearest_atoms_Å": {"S": [2.18], "Sb": [2.63, 2.71, 2.73]}, "largest_move_of_a_host_atom_Å": 1.6, "the_cell's_moment_μB": 0, "highest_filled_orbital": {"eV": 0.43, "percent_on_the_guest": 13}, "lowest_empty_orbital": {"eV": 1.73, "percent_on_the_guest": 2}}, "-3": {"nearest_atoms_Å": {"S": [2.25], "Sb": [2.69, 2.7, 3.03]}, "largest_move_of_a_host_atom_Å": 1.69, "the_cell's_moment_μB": 0, "highest_filled_orbital": {"eV": 0.4, "percent_on_the_guest": 14}, "lowest_empty_orbital": {"eV": 1.68, "percent_on_the_guest": 1}}}}, "HSE06": {"moments_and_shares": "Hirshfeld's and Voronoi's, in our DFT code", "by_charge": {"+5": {"nearest_atoms_Å": {"S": [2.15, 2.19, 2.19], "Sb": [2.68]}, "largest_move_of_a_host_atom_Å": 1.66, "the_cell's_moment_μB": 0, "highest_filled_orbital": {"eV": -0.19, "percent_on_the_guest": 0}, "lowest_empty_orbital": {"eV": 0.97, "percent_on_the_guest": 6}}, "+3": {"nearest_atoms_Å": {"S": [2.18, 2.21], "Sb": [2.8, 2.94]}, "largest_move_of_a_host_atom_Å": 0.5, "the_cell's_moment_μB": 0, "highest_filled_orbital": {"eV": -0.19, "percent_on_the_guest": 1}, "lowest_empty_orbital": {"eV": 1.5, "percent_on_the_guest": 22}}, "+1": {"nearest_atoms_Å": {"S": [2.22, 2.25, 2.8], "Sb": [2.66]}, "largest_move_of_a_host_atom_Å": 1.34, "the_cell's_moment_μB": 0, "highest_filled_orbital": {"eV": 0.13, "percent_on_the_guest": 10}, "lowest_empty_orbital": {"eV": 2.03, "percent_on_the_guest": 7}}, "-1": {"nearest_atoms_Å": {"S": [2.18], "Sb": [2.61, 2.68, 2.7]}, "largest_move_of_a_host_atom_Å": 1.6, "the_cell's_moment_μB": 0, "highest_filled_orbital": {"eV": 0.44, "percent_on_the_guest": 13}, "lowest_empty_orbital": {"eV": 2.17, "percent_on_the_guest": 1}}, "-3": {"nearest_atoms_Å": {"S": [2.26], "Sb": [2.67, 2.68, 3.14]}, "largest_move_of_a_host_atom_Å": 1.82, "the_cell's_moment_μB": 0, "highest_filled_orbital": {"eV": 0.32, "percent_on_the_guest": 16}, "lowest_empty_orbital": {"eV": 2.13, "percent_on_the_guest": 1}}}}, "DD-RSH-CAM": {"moments_and_shares": "Hirshfeld's and Voronoi's, in our DFT code", "by_charge": {"+5": {"nearest_atoms_Å": {"S": [2.16, 2.19, 2.19], "Sb": [2.68]}, "largest_move_of_a_host_atom_Å": 1.66, "the_cell's_moment_μB": 0, "highest_filled_orbital": {"eV": -0.2, "percent_on_the_guest": 0}, "lowest_empty_orbital": {"eV": 1.0, "percent_on_the_guest": 6}}, "+3": {"nearest_atoms_Å": {"S": [2.19, 2.22], "Sb": [2.81, 2.94]}, "largest_move_of_a_host_atom_Å": 0.51, "the_cell's_moment_μB": 0, "highest_filled_orbital": {"eV": -0.2, "percent_on_the_guest": 1}, "lowest_empty_orbital": {"eV": 1.51, "percent_on_the_guest": 21}}, "+1": {"nearest_atoms_Å": {"S": [2.22, 2.25, 2.79], "Sb": [2.67]}, "largest_move_of_a_host_atom_Å": 1.33, "the_cell's_moment_μB": 0, "highest_filled_orbital": {"eV": 0.12, "percent_on_the_guest": 10}, "lowest_empty_orbital": {"eV": 2.0, "percent_on_the_guest": 6}}, "-1": {"nearest_atoms_Å": {"S": [2.18], "Sb": [2.62, 2.69, 2.71]}, "largest_move_of_a_host_atom_Å": 1.6, "the_cell's_moment_μB": 0, "highest_filled_orbital": {"eV": 0.42, "percent_on_the_guest": 13}, "lowest_empty_orbital": {"eV": 2.14, "percent_on_the_guest": 1}}, "-3": {"nearest_atoms_Å": {"S": [2.25], "Sb": [2.68, 2.69, 3.08]}, "largest_move_of_a_host_atom_Å": 1.77, "the_cell's_moment_μB": 0, "highest_filled_orbital": {"eV": 0.32, "percent_on_the_guest": 15}, "lowest_empty_orbital": {"eV": 2.1, "percent_on_the_guest": 1}}}}}, "structure": {"host": {"relaxed_in": "r²SCAN+rVV10", "relaxed_by": "our DFT code", "cell": {"a": 11.467, "b": 3.841, "c": 11.223}, "sites": [["Sb", "4c", 0.029, 0.25, 0.1735], ["Sb", "4c", 0.3524, 0.25, 0.9652], ["S", "4c", 0.0497, 0.25, 0.6223], ["S", "4c", 0.2047, 0.25, 0.3092], ["S", "4c", 0.3759, 0.25, 0.561]], "starting_structure": "a calculated one from the Materials Project"}, "defect_in_r²SCAN+rVV10": {"supercell_vectors_Å": [[0.0, 0.0, -11.223], [0.0, -11.467, 0.0], [-11.522, 0.0, 0.0]], "the_16_nearest_atoms_from_the_guest_by_charge_Å": {"+5": [["S", 0.0, 2.17, -0.09], ["S", -1.83, -0.74, -0.97], ["S", 1.84, -0.73, -0.97], ["Sb", 0.0, -0.74, 2.61], ["Sb", 1.94, 1.52, -2.45], ["Sb", -1.96, 1.52, -2.46], ["S", 1.91, 0.95, 2.95], ["S", -0.02, 0.38, -3.64], ["S", -1.92, 0.95, 2.98], ["S", 1.76, -2.6, 2.12], ["S", -1.74, -2.65, 2.12], ["Sb", 3.92, -0.08, 1.05], ["Sb", -3.93, -0.09, 1.02], ["Sb", 1.89, 3.3, 1.94], ["Sb", -1.93, 3.28, 1.93], ["S", 3.79, 2.18, 0.08]], "+3": [["S", 1.36, 1.31, -1.11], ["S", 0.92, -0.24, 2.02], ["Sb", 1.03, -2.44, -0.93], ["Sb", -1.2, 2.49, 0.95], ["S", -2.86, -0.41, 1.9], ["S", -0.91, -1.36, -3.05], ["S", -0.94, -3.3, 0.49], ["S", -2.96, 1.58, -0.93], ["Sb", -2.84, -2.17, -0.74], ["Sb", -1.02, -1.55, 3.24], ["Sb", 2.94, 2.18, 0.85], ["S", 0.86, 3.3, 2.53], ["S", 2.84, -1.39, -2.94], ["S", 2.88, -3.27, 0.5], ["S", -1.03, 2.4, -3.74], ["S", -0.98, 4.56, -0.25]], "+1": [["S", -0.09, 0.71, 2.12], ["S", 2.08, -0.26, -0.86], ["Sb", -1.07, -2.44, 0.1], ["S", -2.59, -0.57, -0.81], ["Sb", -0.24, 2.37, -1.98], ["S", 1.7, 3.35, -0.16], ["S", -0.25, -3.19, -2.2], ["S", -2.1, 3.31, -0.12], ["Sb", 3.56, -1.6, 0.55], ["S", 1.62, -2.43, 2.84], ["S", 3.59, 0.43, 2.11], ["Sb", 1.7, -0.2, 3.87], ["S", -2.16, -2.43, 2.82], ["S", 1.71, 1.59, -3.67], ["Sb", -2.28, -0.2, 3.83], ["Sb", 1.78, -2.07, -3.54]], "-1": [["S", -0.06, 0.62, -2.09], ["Sb", -0.05, -2.61, 0.27], ["Sb", -1.99, 1.26, 1.34], ["Sb", 2.01, 1.26, 1.36], ["S", 1.96, -0.99, 2.43], ["S", -1.99, -0.97, 2.44], ["S", -0.01, 1.91, 3.11], ["S", 1.85, -2.89, -1.36], ["Sb", 1.88, -0.86, -3.08], ["S", -1.95, -2.87, -1.36], ["S", -0.03, 3.76, 0.03], ["S", 3.76, 0.13, -0.45], ["Sb", -2.04, -0.85, -3.09], ["S", -3.81, 0.13, -0.43], ["Sb", -0.02, -0.23, 4.38], ["Sb", 3.82, -2.15, 0.47]], "-3": [["S", -0.13, 1.07, -1.98], ["Sb", -1.86, 1.45, 1.31], ["Sb", 1.89, 1.45, 1.28], ["Sb", -0.02, -3.02, 0.17], ["S", 1.94, -0.69, 2.53], ["S", -1.97, -0.7, 2.57], ["S", -2.14, -2.52, -1.33], ["Sb", 1.81, -0.47, -3.04], ["S", 1.96, -2.77, -1.38], ["Sb", -2.05, -0.37, -3.06], ["S", 3.73, 0.36, -0.42], ["S", 0.0, 2.2, 3.18], ["S", -3.84, 0.43, -0.3], ["S", 0.03, 4.13, 0.14], ["Sb", 3.77, -1.93, 0.43], ["Sb", -3.92, -1.9, 0.48]]}}}, "notes": {"on all the methods": ["Charges from +5 to −3 were calculated, in a supercell of 60 atoms whose images lie 11.2 Å apart. There, at one mean-value k-point, away from Γ, VASP relaxed 311 defect structures with PBEsol, and then, with r²SCAN+rVV10, the best at each charge that the defect held. A relaxation stops, often at its first step in the second functional, once it is predicted to gain under 4 meV more in the first or 8 meV in the second (16 after its first step), and that gain is counted. One that runs out of steps may have up to 50 meV left. The size correction (after Kumagai and Oba) uses a static permittivity of 11 to 126 by axis. Of the structures in PBEsol, 192 began from random places, at charges of +5, +4, +3, +2, +1, 0, −1 and −3, and 35 of these came to no usable end. An earlier best structure at each such charge was also relaxed further in PBEsol, towards a tolerance of 0.2 meV. Where PBEsol left other forms near the best there, the lowest few were relaxed in r²SCAN+rVV10 too. Last, 15 in PBEsol began from the best structure of a nearby charge, which led to a lower state at a charge of −2 and −3. That stage, with its finds carried to nearby charges, lowered the first supercell's own state by 0.15 eV at +3, 0.41 eV at +2, 0.08 eV at 0, 0.29 eV at −2 and 0.50 eV at −3. Since the first supercell's size can decide between close structures, seven more of them, at charges of +5, +3, −1 and −3, were relaxed in r²SCAN+rVV10 in a larger one too. No clearly lower state came of that.", "Only its likeliest places and some random ones were calculated, so a lower one may have been missed.", "A guest that takes a host atom's site, and leaves that atom between the others, can count as this defect too, but the search often misses such forms. The values aren't compared with those of the two as separate defects, which may cost less.", "Only the nearest neighbours are listed, so longer bonds may be left out.", "Every value leaves out spin–orbit coupling, which in r²SCAN+rVV10 narrows the host's gap by 0.06 eV (4%).", "The host was relaxed with its symmetry kept. On a coarser k-mesh that both codes took, VASP's gap with the supercell's PAW files differs from our DFT code's in HSE06 by −0.042 eV (−2.3%), and in DD-RSH-CAM by −0.082 eV (−4.5%). The conduction-band bottom is set by our DFT code's gap, so depths below it from VASP's cells would change by as much against VASP's own.", "DD-RSH-CAM's share of exact exchange comes from the electronic permittivity in r²SCAN, and wasn't made self-consistent. Fitted to the screening in the random-phase approximation on r²SCAN's bands, its inverse range is 1.24 Å⁻¹.", "The search can still miss a lower structure. In 91 settled defects of a random sample, twelve further random starting structures at each charge that they held lowered the least energy at some Fermi level by over 0.1 eV in 11, in r²SCAN's first supercell. The median of those falls was 0.4 eV (17% of the gap), and the largest 1.9 eV. Counting unstable charges too, 27 of 424 states fell by over 0.1 eV. This record's search had one more round than was tested there, and how often that still misses a structure wasn't measured.", "At a charge of +3, +2, 0 and −2, the search's last stage replaced its earlier state, for a gain of under 0.5 eV. That earlier state could still be the lower in a larger supercell or a hybrid.", "To scale any error here, 0.1 eV is 5.5% of this crystal's gap in HSE06. The tests and other runs of ours that the methods' notes cite mostly used earlier builds of the programs."], "on r²SCAN+rVV10": ["Aligned by the mean electrostatic potential, HSE06's valence-band top lies 0.23 eV below r²SCAN+rVV10's, and its conduction-band bottom 0.15 eV above r²SCAN+rVV10's, whose gap is 1.45 eV with the supercell's settings. Unless it is said below, a deep level stays put while those edges move, so its depth changes by that edge's shift.", "With r²SCAN+rVV10, VASP also relaxed the states that are stable or nearly so in a larger supercell, of 120 atoms whose images lie 16.0 Å apart, and corrected them likewise. That changed their energies by +0.90 eV at +5, +0.59 eV at +4, +0.19 eV at +3, +0.08 eV at +2, −0.17 eV at +1, −0.13 eV at 0, −0.03 eV at −1, −0.04 eV at −2 and +0.28 eV at −3. In that cell they and the perfect crystal were last relaxed with four k-points in place of one, which by itself changed their energies by up to 0.02 eV. The results include those changes, while the structures and the relaxation that follows a capture are the first cell's. Any other charge takes the change of the nearest one that was repeated. Counting from the valence-band top, the first cell alone gave (+5/+3) at 0.55 eV; (+3/−1) at 1.06 eV; (−1/−3) at 1.28 eV. A still larger cell might move (+5/+3), (+3/+1), (−1/−3) and the formation energy by up to as much again, either way.", "The level (+5/+3) takes more than one electron at once (negative U), and there the charge +4 lies 0.22 eV higher. The level (+3/+1) takes more than one electron at once (negative U), and there the charge +2 lies 0.22 eV higher. The level (+1/−1) takes more than one electron at once (negative U), and there the charge 0 lies 0.28 eV higher. The level (−1/−3) takes more than one electron at once (negative U), and there the charge −2 lies 0.31 eV higher.", "At a charge of −3, it has 1 S at 2.25 Å and 2 Sb at 2.70 Å, and one S atom has moved 1.7 Å away from it. At a charge of −1, it has 1 S at 2.18 Å and 1 Sb at 2.63 Å, and one S atom has moved 1.6 Å away from it. At a charge of +1, it has 2 S at 2.23 to 2.27 Å and 1 Sb at 2.67 Å, and one Sb atom has moved 1.3 Å away from it. At a charge of +3, it has 2 S at 2.19 to 2.23 Å. At a charge of +5, it has 3 S at 2.17 to 2.20 Å, and one Sb atom has moved 1.7 Å away from it.", "At a charge of 0 the defect can capture an electron from the conduction-band bottom, which frees 1.00 eV. The atoms then rearrange, by 38.7 amu^½ Å in mass-weighted distance, and give 0.67 eV to phonons, so the emission peaks at 0.32 eV. Of that relaxation, 0.16 eV is the correction for the cell's size, mostly for the ions' polarisation beyond it. The motion and its forces are only those within the cell. An atom moves by 1.5 Å or more, even to the nearest copy of the final structure. Any error in HSE06's gap passes into these energies. This capture is at the level (0/−1), 0.83 eV above the valence-band top and 1.00 eV below the conduction-band bottom. That isn't among the levels above, since the state at a charge of 0 misses being stable by 0.28 eV where it comes nearest. In that state, with one unpaired electron and 32% of the atoms' spin on one As, it has 1 S at 2.18 Å and 1 Sb at 2.62 Å, and one S atom has moved 1.0 Å away from it. One pair of parabolas doesn't describe so long a move, so the phonons' energy, the Huang–Rhys factor and the barrier can't be trusted. By these energies so much of what the capture frees goes to phonons that it would hardly give light, so its peak and width are only for information. In our tests of an earlier version of this method in GaN, emission peaks were 0.15 to 0.9 eV too low, or 4 to 26% of its gap.", "That near the valence-band top, and at so high a charge, (+5/+3) may not lie in the gap at all, given the error of the correction for the cell's size. At a charge of +5 the correction for the cell's size is 0.2 eV. It takes the charge as a point, and hasn't been tested here at so high a charge, so what rests on that state is less sure than usual.", "With the Fermi level less than 0.44 eV above the valence-band top its energy is below zero, so it would form until it had pushed the Fermi level back.", "The level (+5/+3) lies inside r²SCAN's own valence band, and would leave the gap if it moved with that edge to HSE06's.", "The chemical potentials rest on energies at 0 K in r²SCAN+rVV10, by our DFT code, of the elements, the host and any competing phases, each relaxed within its symmetry and searched for lower magnetic states in small cells. Those phases were picked from lists of known and predicted crystals by earlier calculations and learned potentials' estimates, so one may have been missed. Unmeasured cells that seem to be only the host with a little of the guest weren't counted."], "on HSE06": ["Our DFT code then relaxed the perfect cell and nine of the defect's structures in HSE06, on the same lattice but without dispersion forces. The perfect cell's atoms moved by up to 0.03 Å, which gained 0.14 eV, and the defect's structures were given the same moves beforehand. The valence-band top and the gap of 1.84 eV are HSE06's by our DFT code for the crystal's own cell, whose atoms were relaxed likewise, but on a k-mesh and with its symmetry kept. That widened the gap by 0.01 eV.", "At each structure's end our DFT code searched for a lower electronic state, with the net spin free. The atoms were held in that search, so it can miss a state that is lower only once they have moved. For the states that count it found none more than 0.03 eV lower.", "With r²SCAN+rVV10, VASP also relaxed the states that are stable or nearly so in a larger supercell, of 120 atoms whose images lie 16.0 Å apart, and corrected them likewise. That changed their energies by +0.90 eV at +5, +0.59 eV at +4, +0.19 eV at +3, +0.08 eV at +2, −0.17 eV at +1, −0.13 eV at 0, −0.03 eV at −1, −0.04 eV at −2 and +0.28 eV at −3. In that cell they and the perfect crystal were last relaxed with four k-points in place of one, which by itself changed their energies by up to 0.02 eV. HSE06 wasn't run in that cell, and its energies at those charges are given the same changes. A still larger cell might move a level by up to as much again, either way. Any other charge takes the change of the nearest one that was repeated.", "As the Fermi level rises through the gap, the defect's charge goes from +5 to +3, then +1, then −1, then −3. (+5/+3) lies 0.21 eV above the valence-band top and 1.62 eV below the conduction-band bottom. It takes more than one electron at once (negative U), and there the charge +4 lies 0.25 eV higher. (+3/+1) lies 0.87 eV above the valence-band top and 0.96 eV below the conduction-band bottom. It takes more than one electron at once (negative U), and there the charge +2 lies 0.27 eV higher. (+1/−1) lies 1.19 eV above the valence-band top and 0.65 eV below the conduction-band bottom. It takes more than one electron at once (negative U), and there the charge 0 lies 0.26 eV higher. (−1/−3) lies 1.42 eV above the valence-band top and 0.42 eV below the conduction-band bottom. It takes more than one electron at once (negative U), and there the charge −2 lies 0.45 eV higher.", "Counting from the valence-band top, the study from r²SCAN+rVV10's energies, in HSE06's gap of 1.83 eV on r²SCAN's structure, has (+5/+3) at 0.19 eV; (+3/+1) at 0.89 eV; (+1/−1) at 1.11 eV; (−1/−3) at 1.43 eV.", "At a charge of −3, it has 1 S at 2.26 Å and 2 Sb at 2.68 Å, and one S atom has moved 1.8 Å away from it. At a charge of −1, it has 1 S at 2.18 Å and 1 Sb at 2.61 Å, and one S atom has moved 1.6 Å away from it. At a charge of +1, it has 2 S at 2.22 to 2.25 Å and 1 Sb at 2.66 Å, and one Sb atom has moved 1.3 Å away from it. At a charge of +3, it has 2 S at 2.18 to 2.21 Å. At a charge of +5, it has 3 S at 2.15 to 2.19 Å, and one Sb atom has moved 1.7 Å away from it.", "The defect's own relaxation in HSE06 gained 0.09 eV at +5, 0.05 eV at +4, 0.06 eV at +3, 0.07 eV at +2, 0.04 eV at +1, 0.02 eV at 0, 0.03 eV at −1, 0.07 eV at −2 and 0.17 eV at −3.", "The following capture's numbers are only for information, and aren't settled, since one of its two states isn't counted as stable. At a charge of −1 the defect can capture a hole from the valence-band top, which frees 0.93 eV. The atoms then rearrange, by 38.7 amu^½ Å in mass-weighted distance, and give 0.41 eV to phonons, so the emission peaks at 0.52 eV. Of that relaxation, 0.11 eV is the correction for the cell's size, mostly for the ions' polarisation beyond it. The motion and its forces are only those within the cell. An atom moves by 1.5 Å or more, even to the nearest copy of the final structure. Any error in HSE06's gap passes into these energies. So this capture's relaxation probably includes a step from one well to another, which one pair of parabolas doesn't describe, and no phonon energy, Huang–Rhys factor, barrier or width is given. This capture is at the level (0/−1), 0.93 eV above the valence-band top and 0.91 eV below the conduction-band bottom. That isn't among the levels above, since the state at a charge of 0 misses being stable by 0.26 eV where it comes nearest. In that state, with one unpaired electron and 33% of the atoms' spin on one As, it has 1 S at 2.17 Å and 1 Sb at 2.62 Å, and one S atom has moved 0.9 Å away from it.", "That near the valence-band top, and at so high a charge, (+5/+3) may not lie in the gap at all, given the error of the correction for the cell's size. At a charge of +5 the correction for the cell's size is −0.6 eV. It takes the charge as a point, and hasn't been tested here at so high a charge, so what rests on that state is less sure than usual.", "At a charge of −3 it has in effect taken one S's site in the first supercell, so the atom without a site is the host's."], "on DD-RSH-CAM": ["Our DFT code then relaxed the perfect cell and nine of the defect's structures in DD-RSH-CAM, on the same lattice but without dispersion forces. The perfect cell's atoms moved by up to 0.03 Å, which gained 0.10 eV, and the defect's structures were given the same moves beforehand. The valence-band top and the gap of 1.81 eV are DD-RSH-CAM's by our DFT code for the crystal's own cell, whose atoms were relaxed likewise, but on a k-mesh and with its symmetry kept. That widened the gap by 0.01 eV. DD-RSH-CAM's share of exact exchange falls from 100% at short range to 9% at long range, which is the inverse of the crystal's electronic permittivity, and is half way between at 0.4 Å.", "At each structure's end our DFT code searched for a lower electronic state, with the net spin free. The atoms were held in that search, so it can miss a state that is lower only once they have moved. For the states that count it found none more than 0.03 eV lower.", "With r²SCAN+rVV10, VASP also relaxed the states that are stable or nearly so in a larger supercell, of 120 atoms whose images lie 16.0 Å apart, and corrected them likewise. That changed their energies by +0.90 eV at +5, +0.59 eV at +4, +0.19 eV at +3, +0.08 eV at +2, −0.17 eV at +1, −0.13 eV at 0, −0.03 eV at −1, −0.04 eV at −2 and +0.28 eV at −3. In that cell they and the perfect crystal were last relaxed with four k-points in place of one, which by itself changed their energies by up to 0.02 eV. DD-RSH-CAM wasn't run in that cell, and its energies at those charges are given the same changes. A still larger cell might move a level by up to as much again, either way. Any other charge takes the change of the nearest one that was repeated.", "As the Fermi level rises through the gap, the defect's charge goes from +5 to +3, then +1, then −1, then −3. (+5/+3) lies 0.23 eV above the valence-band top and 1.58 eV below the conduction-band bottom. It takes more than one electron at once (negative U), and there the charge +4 lies 0.23 eV higher. (+3/+1) lies 0.87 eV above the valence-band top and 0.94 eV below the conduction-band bottom. It takes more than one electron at once (negative U), and there the charge +2 lies 0.28 eV higher. (+1/−1) lies 1.18 eV above the valence-band top and 0.63 eV below the conduction-band bottom. It takes more than one electron at once (negative U), and there the charge 0 lies 0.27 eV higher. (−1/−3) lies 1.44 eV above the valence-band top and 0.37 eV below the conduction-band bottom. It takes more than one electron at once (negative U), and there the charge −2 lies 0.39 eV higher.", "Counting from the valence-band top, the study from r²SCAN+rVV10's energies, in HSE06's gap of 1.8 eV, has (+5/+3) at 0.19 eV; (+3/+1) at 0.89 eV; (+1/−1) at 1.11 eV; (−1/−3) at 1.43 eV. That puts (+5/+3) 1.64 eV, (+3/+1) 0.93 eV, (+1/−1) 0.72 eV and (−1/−3) 0.40 eV below HSE06's conduction-band bottom.", "At a charge of −3, it has 1 S at 2.25 Å and 2 Sb at 2.69 Å, and one S atom has moved 1.8 Å away from it. At a charge of −1, it has 1 S at 2.18 Å and 1 Sb at 2.62 Å, and one S atom has moved 1.6 Å away from it. At a charge of +1, it has 2 S at 2.22 to 2.25 Å and 1 Sb at 2.67 Å, and one Sb atom has moved 1.3 Å away from it. At a charge of +3, it has 2 S at 2.19 to 2.22 Å. At a charge of +5, it has 3 S at 2.16 to 2.19 Å, and one Sb atom has moved 1.7 Å away from it.", "The defect's own relaxation in DD-RSH-CAM gained 0.07 eV at +5, 0.04 eV at +4, 0.04 eV at +3, 0.04 eV at +2, 0.04 eV at +1, 0.02 eV at 0, 0.02 eV at −1, 0.05 eV at −2 and 0.09 eV at −3.", "The following capture's numbers are only for information, and aren't settled, since one of its two states isn't counted as stable. At a charge of −1 the defect can capture a hole from the valence-band top, which frees 0.92 eV. The atoms then rearrange, by 38.8 amu^½ Å in mass-weighted distance, and give 0.36 eV to phonons, so the emission peaks at 0.55 eV. Of that relaxation, 0.11 eV is the correction for the cell's size, mostly for the ions' polarisation beyond it. The motion and its forces are only those within the cell. An atom moves by 1.5 Å or more, even to the nearest copy of the final structure. Any error in DD-RSH-CAM's gap passes into these energies. So this capture's relaxation probably includes a step from one well to another, which one pair of parabolas doesn't describe, and no phonon energy, Huang–Rhys factor, barrier or width is given. This capture is at the level (0/−1), 0.92 eV above the valence-band top and 0.90 eV below the conduction-band bottom. That isn't among the levels above, since the state at a charge of 0 misses being stable by 0.27 eV where it comes nearest. In that state, with one unpaired electron and 32% of the atoms' spin on one As, it has 1 S at 2.18 Å and 1 Sb at 2.63 Å, and one S atom has moved 1.0 Å away from it.", "That near the valence-band top, and at so high a charge, (+5/+3) may not lie in the gap at all, given the error of the correction for the cell's size. At a charge of +5 the correction for the cell's size is −0.6 eV. It takes the charge as a point, and hasn't been tested here at so high a charge, so what rests on that state is less sure than usual.", "At a charge of −3 it has in effect taken one S's site in the first supercell, so the atom without a site is the host's."]}, "run_times": ["HSE06 single point, with a search for lower states, in our DFT code, 2 runs (60 to 61 atoms): 132 to 233 s each on 8 vCPUs (AMD EPYC).", "HSE06 relaxation, with a search for lower states, in our DFT code (60 atoms): 11 s on one H100.", "HSE06 band edges of the host in our DFT code, 2 runs (20 atoms): 21 to 49 s each on 16 vCPUs (AMD EPYC, Intel Xeon).", "HSE06 relaxation of the host's own cell in our DFT code (20 atoms): 162 s on 8 vCPUs (Intel Xeon).", "HSE06 relaxation, with a search for lower states, in our DFT code, 11 runs (60 to 61 atoms): 254 to 2,006 s each on 8 vCPUs (AMD EPYC, Intel Xeon).", "DD-RSH-CAM single point, with a search for lower states, in our DFT code, 2 runs (60 to 61 atoms): 189 to 313 s each on 8 vCPUs (AMD EPYC).", "DD-RSH-CAM relaxation, with a search for lower states, in our DFT code, 12 runs (60 to 61 atoms): 157 to 1,996 s each on 8 vCPUs (AMD EPYC, Intel Xeon).", "DD-RSH-CAM band edges of the host in our DFT code, 2 runs (20 atoms): 25 to 55 s each on 16 vCPUs (AMD EPYC, Intel Xeon).", "DD-RSH-CAM relaxation of the host's own cell in our DFT code (20 atoms): 129 s on 8 vCPUs (AMD EPYC).", "HSE06 single point of a reference in our DFT code (2 atoms): 28 s on 8 vCPUs (AMD EPYC).", "r²SCAN+rVV10 single point, with a search for lower states, in our DFT code, 6 runs (60 to 61 atoms): 38 to 152 s each on 8 vCPUs (AMD EPYC, Intel Xeon).", "r²SCAN+rVV10 single point of a reference in our DFT code (2 atoms): 8 s on 8 vCPUs (Intel Xeon).", "G₀W₀ of the host in our DFT code (20 atoms): 43 s on 16 vCPUs (AMD EPYC).", "G₀W₀ of a doped supercell in our DFT code, 3 runs (61 atoms): 92 to 99 s each on 16 vCPUs (AMD EPYC)."]}